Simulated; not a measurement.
{"step": "SiHI* → SiI* + H*", "face": "ZrSi₂(021)", "about": "Part of a network of reactions for the thermal atomic layer deposition of ZrSi2 on itself. The slab was cut from the crystal at rev-vdW-DF2's lattice (a = 3.698, b = 14.789, c = 3.674 Å), and is 8.9 Å thick, with its lowest 56% of atoms held and Si outermost. In rev-vdW-DF2 it had the lowest surface energy, by only 2.8%, of 36 endings of 9 low-index faces that aren't polar, each in its smallest cell, at chemical potentials midway between those of the film's equilibria with its two neighbouring solids. In rev-vdW-DF2's tests of this slab with Cl, CO and an adatom, a finer k-mesh than the energies' moved an energy of adsorption by up to 0.02 eV (1.3%), a wider cell (where the site was the same) by 0.03 eV (2.3%), and more held layers by 0.10 eV (7.1%), where the percentages are of those energies' mean size. By rev-vdW-DF2's static energies this ending would take up more Si even at the film's Si-poor limit, so a lone fragment here binds to a face that would probably be partly covered.", "method": "Plane-wave PAW DFT in our DFT code. rev-vdW-DF2 made the structures and vibrations, from starts that learned potentials proposed, and r²SCAN+rVV10, optB88-vdW and RPBE are single points on those structures. optB88-vdW is close kin to rev-vdW-DF2, so their agreement shows little, and RPBE has no dispersion, so it binds large fragments too weakly. A star marks what is adsorbed. Each fragment is alone in its cell on a clean face, where a film that grows is crowded and rough. Energies are electronic, with no zero-point energy unless they say so. The slab is Zr18Si36, with its lowest 30 atoms held, in a cell of 0.92 nm² by 25 Å, with a dipole correction. Its k-mesh is 2×2 shifted for structures and 3×3 for energies, which are extrapolated from a Gaussian smearing of 0.2 eV. Each energy had a search for lower electronic states. rev-vdW-DF2's also tested for a magnet, and the other methods have spin only where it found one. Wavenumbers are with the slab held still, so by the reduced mass the stretch of a bond to one of its atoms is too low, by up to about half where that atom is much the lighter. Reactants and products are each at their lowest found, and apart, from runs that aren't among those timed here. Atoms count as bonded within 1.22 times the sum of their covalent radii plus 0.1 Å, and hollows of different stacking aren't told apart.", "search": "The learned potential PET-MAD began 18 scans and 40 guesses with the bonds half made, and refined the lowest, which it also tried at 24 other places. Another learned potential climbed from 32 copies of the lowest tops. DFT tried 3 of the lowest paths, and a lower one may exist. Moves between sites and conformers are taken to be faster than the step. One calculator jumped between all these structures, which is the likely cause of any warning on its trajectory's energy.", "known_errors": ["Against 15 barriers of small molecules on Ru, Rh, Ir and NiAl, derived from measurements (three are those of functionals that match molecular beams, one of them RPBE), the mean absolute error was 0.41 eV (46% of the mean size) in rev-vdW-DF2, 0.50 (55%) in r²SCAN+rVV10, 0.35 (39%) in optB88-vdW and 0.16 (18%) in RPBE. On average rev-vdW-DF2 put the 7 from the gas 0.56 eV (77%) too low, the 5 splittings on the surface 0.29 eV (31%) too low and the 3 recombinations 0.28 eV (22%) too high. In rev-vdW-DF2, 29 differences between them of over 0.2 eV (0.87 on average) were 58% off, and 86% had the right sign. So rev-vdW-DF2 missed our pass mark (0.2 eV and 25%, with differences under 50% off and 85% right in sign). RPBE met it. Trends between faces are barely tested. No measured case had a halogen, a precursor or a large ligand, or was on Mo or a silicide.", "A random 162 steps were searched again on PET-MAD alone, about three times as hard and from another seed. In rev-vdW-DF2 its top was over 0.1 eV lower (about 14% of a typical barrier) in 24, and that much higher in 11. Only 10 of the lower ones were converged saddles that lead to the products, and those were at most 0.5 eV lower.", "As a test of the program alone, VASP made r²SCAN+rVV10 single points on the same structures for 1099 steps of smaller fragments without spin. Its barriers differed from our DFT code's by a mean 0.004 eV (0.6% of their mean size), and by at most 0.03."], "outcome": "The top is a saddle that was converged on DFT's forces, with a negative curvature along its mode. DFT relaxations from its two sides gave the structures before and after it. Those could stop at 0.05 eV/Å, so either may be a shelf and no true minimum.", "top_above_the_reactants_eV": {"rev-vdW-DF2": 0.26, "r²SCAN+rVV10": 0.28, "optB88-vdW": 0.32, "RPBE": 0.24, "range": "0.08 eV, 29% of their mean size (0.06 eV without RPBE)"}, "reaction_energy_eV": {"rev-vdW-DF2": -0.63, "r²SCAN+rVV10": -0.67, "optB88-vdW": -0.54, "RPBE": -0.66, "range": "0.13 eV, 21% of their mean size (0.13 eV without RPBE)", "signs": "agree"}, "rates": {"about": "By transition-state theory, at kT/h over the highest in free energy of the top and the two sides, with no tunnelling, diffusion or count of equivalent paths. Where two fragments meet, a constant is per site, and is to be multiplied by both coverages. The adsorbate's atoms vibrate harmonically on a rigid slab, with imaginary modes and those under 50 cm⁻¹ raised to that, which understates the entropy of what is loosely bound.", "°C": [200, 300, 400], "forward": {"rev-vdW-DF2_zero_point_change_to_the_top_eV": -0.08, "rev-vdW-DF2_prefactor_over_the_top_at_300_°C_per_s": "5.2e+12", "log10_rate_constant_per_s": {"rev-vdW-DF2": [10.7, 11.1, 11.4], "r²SCAN+rVV10": [10.5, 10.9, 11.2], "optB88-vdW": [10.0, 10.5, 10.9], "RPBE": [10.9, 11.2, 11.5], "range": [0.9, 0.7, 0.6], "range_without_RPBE": [0.7, 0.6, 0.5]}}, "backward": {"rev-vdW-DF2_zero_point_change_to_the_top_eV": -0.06, "rev-vdW-DF2_prefactor_over_the_top_at_300_°C_per_s": "7.4e+12", "log10_rate_constant_per_s": {"rev-vdW-DF2": [4.0, 5.6, 6.7], "r²SCAN+rVV10": [3.4, 5.1, 6.3], "optB88-vdW": [4.2, 5.8, 6.9], "RPBE": [3.8, 5.4, 6.6], "range": [0.8, 0.7, 0.6], "range_without_RPBE": [0.8, 0.7, 0.6]}}}, "in_rev-vdW-DF2": {"apart": {"SiHI*": "Si to 2 Si and 1 Zr", "H*": "H to 1 Si and 1 Zr", "SiI*": "Si to 3 Si and 2 Zr"}, "along_the_path": {"before": {"eV_against_the_top_on_the_structures_mesh": -0.26, "parting_Si1–H2_Å": 1.6, "bonded": "Si to 2 Si and 2 Zr; H to 1 Zr"}, "top": {"eV_against_the_top_on_the_structures_mesh": 0.0, "parting_Si1–H2_Å": 2.02, "bonded": "Si to 2 Si and 2 Zr; H to 1 Zr"}, "after": {"eV_against_the_top_on_the_structures_mesh": -0.17, "parting_Si1–H2_Å": 2.92, "bonded": "Si to 2 Si and 2 Zr; H to 1 Si and 1 Zr"}}, "at_the_top": {"bonds_to_the_slab_Å": {"Si1–Si(s)": [2.28, 2.34], "Si1–Zr(s)": [2.76, 3.1], "H2–Zr(s)": [2.02]}, "own_bonds_Å": {"Si1–I3": 2.47}, "bader_charge_e": -0.57, "bader_charges_e": {"Si1": 0.23, "H2": -0.37, "I3": -0.43}, "work_function_eV": {"clean": 4.95, "with_it": 4.9}, "d_band_centre_of_the_bonded_atoms_when_clean_eV": 1.29, "largest_move_of_a_slab_atom_Å": 0.17, "wavenumbers_cm-1": "757i 24 29 96 159 326 419 633 1242", "structure_Å": "Si1 0.00 0.00 0.90; H2 -1.54 -1.23 0.45; I3 -0.27 -0.11 3.35; Zr(s) 1.52 1.57 -1.29; Zr(s) -0.59 -1.56 -1.30; Si(s) -1.24 1.31 -0.49; Si(s) 1.97 -0.97 0.10"}}, "run_times": ["a search for a fragment's poses with the learned potential PET-MAD (57 atoms): 133 s on 16 vCPUs (Intel Xeon).", "a search for a step's saddles with the learned potential PET-MAD (57 atoms): 257 s on 16 vCPUs (Intel Xeon).", "rev-vdW-DF2 search for a saddle and its ends in our DFT code, with the learned potential PET-MAD choosing the steps (57 atoms): 440 s on 16 vCPUs (AMD EPYC).", "rev-vdW-DF2 relaxation of a slab in our DFT code (54 atoms): 18 s on 16 vCPUs (AMD EPYC).", "rev-vdW-DF2 single point on a slab in our DFT code, with a search for lower electronic states, 3 runs (54 to 57 atoms): 11 to 301 s each on 16 vCPUs (AMD EPYC).", "r²SCAN+rVV10 single point on a slab in our DFT code, with a search for lower electronic states, 2 runs (54 to 57 atoms): 48 to 105 s each on 16 vCPUs (AMD EPYC, Intel Xeon).", "optB88-vdW single point on a slab in our DFT code, with a search for lower electronic states, 2 runs (54 to 57 atoms): 33 to 50 s each on 16 vCPUs (AMD EPYC, Intel Xeon).", "RPBE single point on a slab in our DFT code, with a search for lower electronic states, 2 runs (54 to 57 atoms): 16 to 29 s each on 16 vCPUs (AMD EPYC).", "searches for saddles and their ends with a learned potential, and not DFT (57 atoms): 11 s on one shared H100.", "rev-vdW-DF2 force constants of an adsorbate by finite differences in our DFT code (57 atoms): 103 s on 16 vCPUs (AMD EPYC)."]}